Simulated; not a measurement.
{"formula": "CsPO2S", "space_group": "P2_1/c", "property": "spin–orbit splittings at the band edges", "method": {"name": "r²SCAN with spin–orbit coupling", "program": "dft", "known_error": "In our tests on 11 semiconductors with no atom heavier than tellurium, r²SCAN's split-off energies were typically 5% under the measured ones (in Carrier and Wei, arXiv:cond-mat/0403409), while its gaps are usually too narrow, and its spin splittings have had only one test against measurement (Sakano et al., arXiv:1205.3005)."}, "notes": ["The bands, and so the gap, were made self-consistent with spin–orbit coupling, with no atom moved.", "The crystal has an inversion, which with time reversal keeps every level twofold, so no band's spins are split.", "The remaining notes are on the crystal's structure and ground state.", "The gap in r²SCAN is typically 20 to 30% too narrow, by our tests."], "values": {"r²SCAN_gap_without_the_coupling_eV": 4.89, "r²SCAN_gap_with_the_coupling_eV": 4.89, "valence_top_at": "Γ", "conduction_bottom_at": "Γ", "valence_spin_splitting_meV": 0, "valence_spin_splitting_coefficient_α_eV_Å": 0, "conduction_spin_splitting_meV": 0, "conduction_spin_splitting_coefficient_α_eV_Å": 0}, "structure": {"cell": {"a": 13.327, "b": 8.395, "c": 13.011, "beta": 91.77}, "sites": [["Cs", "4e", 0.0296, 0.215, 0.1612], ["Cs", "4e", 0.256, 0.4962, 0.9038], ["Cs", "4e", 0.4225, 0.2073, 0.6834], ["P", "4e", 0.1487, 0.6957, 0.6213], ["P", "4e", 0.2364, 0.0485, 0.9838], ["P", "4e", 0.366, 0.666, 0.6089], ["O", "4e", 0.1336, 0.6049, 0.7178], ["O", "4e", 0.1498, 0.5719, 0.5247], ["O", "4e", 0.2375, 0.1966, 0.0468], ["O", "4e", 0.262, 0.734, 0.118], ["O", "4e", 0.3375, 0.5548, 0.5103], ["O", "4e", 0.3848, 0.5675, 0.7025], ["S", "4e", 0.0565, 0.6315, 0.0826], ["S", "4e", 0.218, 0.0612, 0.8343], ["S", "4e", 0.4681, 0.6804, 0.0668]], "relaxed_in": "r²SCAN", "starting_structure": "a measured one from the Crystallography Open Database"}, "ground_state": {"method": "r²SCAN", "program": "dft", "energy_above_hull_meV_per_atom": 9, "magnetic_order": "none"}, "notes_on_the_results": {"notes": ["Without the coupling, neither edge is a threefold level that lies clear of the other bands, so no split-off energy is given."]}, "run_times": {"this_property": ["r²SCAN+SOC single point with band energies (60 atoms, 12 k-points, with a search for the band edges over many further k-points): 93 s on 16 vCPUs (AMD EPYC)."]}}